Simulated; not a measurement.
{"formula": "BaAl2Ge2O8", "space_group": "P2_1/c", "property": "spin–orbit splittings at the band edges", "method": {"name": "r²SCAN with spin–orbit coupling", "program": "dft", "known_error": "In our tests on 11 semiconductors with no atom heavier than tellurium, r²SCAN's split-off energies were typically 5% under the measured ones (in Carrier and Wei, arXiv:cond-mat/0403409), while its gaps are usually too narrow, and its spin splittings have had only one test against measurement (Sakano et al., arXiv:1205.3005)."}, "notes": ["The bands, and so the gap, were made self-consistent with spin–orbit coupling, with no atom moved.", "The crystal has an inversion, which with time reversal keeps every level twofold, so no band's spins are split.", "The remaining notes are on the crystal's structure and ground state.", "The gap in r²SCAN is typically 20 to 30% too narrow, by our tests."], "values": {"r²SCAN_gap_without_the_coupling_eV": 4.78, "r²SCAN_gap_with_the_coupling_eV": 4.78, "valence_top_at": "Γ", "conduction_bottom_at": "Γ", "valence_spin_splitting_meV": 0, "valence_spin_splitting_coefficient_α_eV_Å": 0, "conduction_spin_splitting_meV": 0, "conduction_spin_splitting_coefficient_α_eV_Å": 0}, "structure": {"cell": {"a": 8.733, "b": 9.821, "c": 9.263, "beta": 90.11}, "sites": [["Ba", "4e", 0.2493, 0.0887, 0.3928], ["Al", "4e", 0.0666, 0.0803, 0.7689], ["Al", "4e", 0.4321, 0.6949, 0.4371], ["Ge", "4e", 0.0636, 0.6955, 0.436], ["Ge", "4e", 0.4355, 0.0814, 0.7676], ["O", "4e", 0.0034, 0.0835, 0.1977], ["O", "4e", 0.0518, 0.6357, 0.874], ["O", "4e", 0.064, 0.1867, 0.9192], ["O", "4e", 0.2473, 0.6532, 0.4885], ["O", "4e", 0.2509, 0.0875, 0.6936], ["O", "4e", 0.4406, 0.1891, 0.916], ["O", "4e", 0.4459, 0.6361, 0.8737], ["O", "4e", 0.4983, 0.0822, 0.1959]], "relaxed_in": "r²SCAN", "starting_structure": "a guess, made by putting other elements into another crystal's structure, and relaxing or resizing it with learned potentials"}, "ground_state": {"method": "r²SCAN", "program": "dft", "energy_above_hull_meV_per_atom": 0, "magnetic_order": "none"}, "notes_on_the_results": {"notes": ["Without the coupling, neither edge is a threefold level that lies clear of the other bands, so no split-off energy is given."]}, "run_times": {"this_property": ["r²SCAN+SOC single point with band energies (52 atoms, 16 k-points, with a search for the band edges over many further k-points): 56 s on 16 vCPUs (Intel Xeon)."]}}